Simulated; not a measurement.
{"step": "Si–Si + NH₃ → Si–NH₂ + H–Si", "site": "a vacancy of O", "place": "5.7 Å into the amorphous SiO₂ from interface 1, strained Si₀.₇₅Ge₀.₂₅(001) under SiO₂", "stack": "SiO₂ on strained Si₀.₇₅Ge₀.₂₅(001)", "series": ["the reactions of one O vacancy (at O153, a vacancy of O) in a stack of SiO₂ on strained Si₀.₇₅Ge₀.₂₅(001), by the reagent", "the step Si–Si + NH₃ → Si–NH₂ + H–Si, at the O vacancy of amorphous SiO₂ in a stack of SiO₂ on strained Si₀.₇₅Ge₀.₂₅(001), by its depth at interface 1, strained Si₀.₇₅Ge₀.₂₅(001) under SiO₂", "Si–Si + NH₃ → Si–NH₂ + H–Si, at the vacancy that O153 leaves in a stack of SiO₂ on Si(001) (model 3), and in stacks of the same bonding, by the channel's share of Ge"], "model": "The clean cell has 208 atoms and is 10.9 × 10.9 Å in the plane. It repeats 18 Å of Si₀.₇₅Ge₀.₂₅ and 12 Å of amorphous SiO₂, with no vacuum. In the plane the Si₀.₇₅Ge₀.₂₅ has r²SCAN's lattice constant of Si (a = 5.444 Å). The alloy is ordered, but its atoms that bond to the film's anions are all Si, and so are those that bear H. Its band edges are those of a 16-atom cell of another order, which in r²SCAN lay within 0.06 eV (about 10% of the gap) of the mean of six random 64-atom ones. The film is one small, fully bonded network of about 2.2 g/cm³, which stands in for the glass. The channel's atoms with one, two and three bonds to O number 2, 5 and 2 at interface 1, and 2, 5 and 0 at interface 2. The cell has the bonds of a model of SiO₂ on Si(001). That is one of 48 networks that were annealed by switching bonds under a model of springs, with six H atoms on chosen sorts of site. The learned potential PET-MAD relaxed the lowest, and r²SCAN chose among eight for a low energy, a clean gap, a small field in the channel and a usual density. The cell was aged until 47 anneals and pushes with PET-MAD proposed nothing that r²SCAN put 0.01 eV lower. r²SCAN then relaxed its atoms and its period. A real interface has many local structures, and this is only one. The disorder of so small a cell leaves a built-in field of about 0.5 V/nm in the film, in HSE06, which shifts its levels with depth. The alloy's order has two planes of pure Si and two of half Ge in turn, which a trend with depth will follow. The three planes beside interface 2 have no Ge.", "method": "Plane-wave PAW DFT in our DFT code, with waves that fade out about a cutoff of 510 eV and end at 561, the one k-point (¼, ¼, ¼) and 0.01 eV of Gaussian smearing. A model of springs sketched routes for this step, with its possible partners and the sides from which they meet. PET-MAD and another learned potential followed those, and proposed 8 routes. The meta-GGA r²SCAN took a single point at each one's top, and relaxed the ends of each, with all atoms free in a fixed lattice. It ran a climbing-image nudged elastic band of five inner images on 2 of them, and the one with about the lowest top is given, with a preference for the named bonds and for low ends. The screened hybrid HSE06 then relaxed that route's ends and band again. The values in the double range-separated hybrid HISS are single points on HSE06's structures. The values in r²SCAN+rVV10 and the GGA RPBE are single points on r²SCAN's structures. The periodic images of each stage's fitted dipole are removed by this study's own model of layered dielectrics. Every functional's start, top and end were solved with a search for lower electronic states. This is one step at one site of one model, and another mechanism can be lower. The energies have no vibrations, tunnelling or temperature.", "known_errors": "Against 10 measured activation energies of H₂'s reaction with dangling bonds and of the H's loss, with zero-point terms, HSE06 was 0.35 eV off on average (16% of their size). That missed our marks, but beat predicting no change between like cases. The others' mean misses were: HISS 0.36 eV (17%), r²SCAN 0.39 eV (18%). At the Si and Ge of a channel, its barriers counted from H₂ in the gas were on average 0.33 eV too low (21%), and its energies to free an H atom 0.48 eV too high (18%). Some of the measured barriers count from H₂ dissolved in the oxide, which could move that first error by 0.1 eV (6%) either way. Those are all in Si, SiGe, SiC or SiO₂, and no other material's, passivant's or step's energy was checked. In 162 cases drawn at random, a wider search from another seed found a top over 0.1 eV lower in r²SCAN for 11, by up to 1.05 eV (65% of its barrier). In 124 cases, VASP's r²SCAN barrier on the same structures differed by 0.01 eV on average (0.9%). A site alone was relaxed once from the clean stack's structure, with no search for lower forms. ", "notes": ["In HSE06 and r²SCAN the program warned that an end may lie above its minimum, which would make the barrier from it too low.", "In HSE06 and r²SCAN an atom over 5 Å away moves by over 0.4 Å between the ends, so the energies may include a change in the stack itself.", "In HSE06 the path dips at least 0.09 eV under its start on that side of the top, so the barrier from that dip is higher."], "conventions": "The reaction energy is the end's less the start's. Each is this route's own local minimum, with the reactants or the products side by side, and their lowest form can lie well under it. Atoms keep their numbers in the clean stack, but for added ones and the site's own H, which follow those, and z runs across the layers. Each near atom is given in one periodic image, so a bond may cross the cell's edge. An IAO charge is an atom's charge in our DFT code's intrinsic atomic orbitals.", "bonds_in_HSE06": {"broken": ["Si118–Si137", "N209–H212"], "formed": ["Si118–H212", "Si137–N209"]}, "barrier_eV": {"HSE06": 1.08, "HISS": 0.87, "r²SCAN": 1.19, "r²SCAN+rVV10": 1.2, "RPBE": 1.84}, "reverse_barrier_eV": {"HSE06": 2.21, "HISS": 2.44, "r²SCAN": 2.26, "r²SCAN+rVV10": 2.21, "RPBE": 2.06}, "reaction_energy_eV": {"HSE06": -1.13, "HISS": -1.57, "r²SCAN": -1.06, "r²SCAN+rVV10": -1.01, "RPBE": -0.22}, "eV over the neutral site alone and NH₃ in the gas": {"start": {"HSE06": -0.16, "HISS": -0.2, "r²SCAN": -0.38, "r²SCAN+rVV10": -0.62, "RPBE": 0.21}, "top": {"HSE06": 0.92, "HISS": 0.68, "r²SCAN": 0.81, "r²SCAN+rVV10": 0.58, "RPBE": 2.04}, "end": {"HSE06": -1.29, "HISS": -1.77, "r²SCAN": -1.45, "r²SCAN+rVV10": -1.63, "RPBE": -0.01}}, "agreement_of_the_functionals": {"spread_of_the_barrier": "0.97 eV, or 90% of HSE06's barrier", "all_give_the_reaction_energy_one_sign": true}, "paths": {"HSE06": {"distance_along_it_angstrom": [0.0, 1.94, 2.9, 4.04, 6.24, 8.98, 11.2], "uncorrected_energy_eV": [0.0, 0.1, 0.07, -0.09, 0.41, 1.11, -1.13], "lengths_angstrom": {"Si118–Si137": [2.53, 2.5, 2.52, 2.51, 2.68, 3.7, 3.98], "Si118–H212": [3.28, 3.2, 3.27, 3.27, 2.92, 2.42, 1.45], "Si137–N209": [3.74, 2.47, 2.22, 2.17, 2.01, 1.83, 1.68], "N209–H212": [1.01, 1.01, 1.01, 1.01, 1.01, 1.03, 2.48]}}, "r²SCAN": {"distance_along_it_angstrom": [0.0, 1.29, 3.03, 4.79, 6.8, 8.91, 11.1], "uncorrected_energy_eV": [0.0, 0.17, 0.1, 0.03, 0.73, 1.22, -1.06], "lengths_angstrom": {"Si118–Si137": [2.52, 2.49, 2.5, 2.54, 2.82, 3.7, 3.94], "Si118–H212": [3.23, 3.22, 3.31, 3.2, 2.83, 2.4, 1.45], "Si137–N209": [3.74, 2.9, 2.34, 2.15, 1.96, 1.84, 1.69], "N209–H212": [1.01, 1.01, 1.02, 1.02, 1.02, 1.03, 2.5]}}}, "hydrogen's_vibrations_in_r²SCAN": {"moving_atoms_with_all_others_held": ["H212"], "harmonic_modes_per_cm": {"start": [848, 1231, 3415], "top": [936, 1179, 3118], "end": [776, 963, 2337]}, "note": "The top's unstable mode needs atoms that are held here, so it isn't among these, and the top's zero-point term keeps a mode too many.", "zero_point_energy_to_add_eV": {"barrier": {"H": -0.016, "D": -0.011}, "reverse_barrier": {"H": 0.072, "D": 0.051}, "reaction_energy": {"H": -0.088, "D": -0.062}}}, "rates": {"about": "Estimates as (kT/h) exp(−barrier/kT), with any zero-point term above, and with no entropy or tunnelling. They are for atoms that already lie as at that end, so the supply of a reactant isn't in them. A barrier under 0.15 eV has none, nor has a path with no top between its ends, or an end that is held or that lies over a dip. The isotope ratio is from the harmonic partition functions of the modes above. An error of 0.1 eV is a factor of 18 at 125 °C, and of 6 at 400 °C.", "forward at 125 °C": {"log10_per_second": {"HSE06": -0.5, "HISS": 2.1, "r²SCAN": -1.9, "r²SCAN+rVV10": -2.1, "RPBE": -10.2}, "spread_in_decades": 12.3, "rate_over_that_with_D_for_every_moving_H": 1.2}, "forward at 400 °C": {"log10_per_second": {"HSE06": 5.2, "HISS": 6.8, "r²SCAN": 4.4, "r²SCAN+rVV10": 4.3, "RPBE": -0.5}, "spread_in_decades": 7.3, "rate_over_that_with_D_for_every_moving_H": 1.1}, "reverse at 125 °C": {"log10_per_second": {"HSE06": -16.0, "HISS": -18.9, "r²SCAN": -16.6, "r²SCAN+rVV10": -16.0, "RPBE": -14.1}, "spread_in_decades": 4.8, "rate_over_that_with_D_for_every_moving_H": 0.6}, "reverse at 400 °C": {"log10_per_second": {"HSE06": -3.9, "HISS": -5.7, "r²SCAN": -4.3, "r²SCAN+rVV10": -3.9, "RPBE": -2.8}, "spread_in_decades": 2.9, "rate_over_that_with_D_for_every_moving_H": 0.7}}, "electrons_in_HSE06": {"gap of Si₀.₇₅Ge₀.₂₅, eV": 0.91, "start": {"iao_charges": {"N209": -0.83, "H210": 0.3, "H211": 0.31, "H212": 0.3, "Si118": 1.39, "Si137": 1.4}, "localised orbitals over the valence edge of Si₀.₇₅Ge₀.₂₅": [{"eV": -3.23, "spin": "both", "filling": 1.0, "largest_shares": {"N209": 0.49, "O114": 0.11}}]}, "top": {"iao_charges": {"N209": -0.73, "H210": 0.37, "H211": 0.33, "H212": 0.35, "Si118": 0.83, "Si137": 1.79}, "localised orbitals over the valence edge of Si₀.₇₅Ge₀.₂₅": [{"eV": -0.03, "spin": "both", "filling": 1.0, "largest_shares": {"Si118": 0.53, "H212": 0.1, "O159": 0.09}}]}, "end": {"iao_charges": {"N209": -0.98, "H210": 0.33, "H211": 0.31, "H212": -0.17, "Si118": 1.57, "Si137": 1.77}, "localised orbitals over the valence edge of Si₀.₇₅Ge₀.₂₅": [{"eV": -2.58, "spin": "both", "filling": 1.0, "largest_shares": {"N209": 0.26}}]}}, "ends_in_HSE06": {"start": [{"atom": "N209", "bonds_angstrom": {"H210": 1.011, "H211": 1.012, "H212": 1.013}, "bond_angles_degrees": [106.7, 106.8, 107.3]}, {"atom": "H210", "bonds_angstrom": {"N209": 1.011}}, {"atom": "H211", "bonds_angstrom": {"N209": 1.012}}, {"atom": "H212", "bonds_angstrom": {"N209": 1.013}}, {"atom": "Si118", "bonds_angstrom": {"O176": 1.615, "O159": 1.647, "O194": 1.65, "Si137": 2.53}, "bond_angles_degrees": [105.9, 106.4, 107.0, 107.3, 107.3, 122.2]}, {"atom": "Si137", "bonds_angstrom": {"O198": 1.625, "O193": 1.637, "O201": 1.65, "Si118": 2.53}, "bond_angles_degrees": [102.4, 102.8, 109.4, 109.4, 113.0, 119.8]}], "end": [{"atom": "N209", "bonds_angstrom": {"H211": 1.004, "H210": 1.005, "Si137": 1.685}, "bond_angles_degrees": [112.0, 118.9, 121.3]}, {"atom": "H210", "bonds_angstrom": {"N209": 1.005}}, {"atom": "H211", "bonds_angstrom": {"N209": 1.004}}, {"atom": "H212", "bonds_angstrom": {"Si118": 1.454}}, {"atom": "Si118", "bonds_angstrom": {"H212": 1.454, "O176": 1.607, "O194": 1.637, "O159": 1.638}, "bond_angles_degrees": [103.7, 107.5, 108.2, 109.1, 113.6, 114.9]}, {"atom": "Si137", "bonds_angstrom": {"O201": 1.617, "O193": 1.621, "O198": 1.639, "N209": 1.685}, "bond_angles_degrees": [98.6, 102.6, 105.7, 108.0, 121.2, 122.2]}]}, "near_atoms_in_HSE06_angstrom": {"start": {"H212": [1.73, -2.53, 0.42], "N209": [1.41, -3.45, 0.69], "H210": [0.74, -3.32, 1.43], "H211": [0.91, -3.83, -0.1], "O176": [1.17, 0.1, 1.39], "Si137": [-1.53, -1.28, -0.1], "Si118": [-0.28, -0.4, 1.91], "O179": [0.7, 2.29, -0.95], "O198": [-2.99, -0.59, -0.3], "Si134": [2.29, 2.03, -1.13], "O204": [2.46, 0.75, -2.1], "O201": [-0.86, -1.14, -1.6], "Si121": [2.73, 0.5, 1.37], "O145": [2.94, 1.71, 0.31], "O193": [-1.72, -2.86, 0.26], "O194": [-0.03, -1.7, 2.89], "O191": [0.95, -1.03, -3.43], "O159": [-0.88, 0.81, 2.86], "O147": [3.53, -0.79, 0.83], "Si131": [2.0, 0.21, -3.55], "Si125": [-0.62, -1.42, -3.22], "Si117": [-3.98, 0.25, -1.25], "O149": [0.06, 4.38, 0.54], "O163": [-1.54, 3.31, 2.36], "Si140": [-1.85, 2.04, 3.33], "O143": [-3.33, 1.38, 3.24], "O166": [3.88, -2.46, -1.19], "Si126": [4.6, -1.38, -0.22], "Si132": [-2.51, -3.99, 1.14], "O173": [0.72, 4.7, -1.98], "Si116": [0.25, -2.29, 4.39], "O182": [-1.47, -4.92, 1.95], "O188": [-2.75, -4.36, -2.12], "O150": [0.61, 4.8, 3.02], "O146": [1.5, -1.47, 5.06], "Si124": [4.08, -4.08, -1.03], "O177": [2.96, -4.78, -1.97], "O165": [0.62, -3.87, 4.4], "O114": [3.89, -4.61, 0.48], "H115": [3.0, -4.35, 0.82]}, "top, those over 0.1 Å from the start": {"H212": [0.0, 0.0, 0.0], "N209": [0.04, -0.93, -0.44], "H210": [0.53, -1.5, 0.24], "H211": [0.57, -0.91, -1.31], "O176": [1.36, 0.24, 1.9], "Si137": [-1.67, -1.55, -0.71], "Si118": [-0.23, -0.15, 2.4], "O179": [0.64, 2.18, -0.96], "O198": [-2.92, -0.59, -0.48], "Si134": [2.22, 1.89, -1.18], "O204": [2.26, 0.58, -2.15], "O201": [-1.54, -1.58, -2.31], "Si121": [2.86, 0.58, 1.5], "O145": [2.92, 1.58, 0.22], "O193": [-1.7, -2.93, 0.09], "O194": [0.14, -1.61, 3.2], "O191": [0.73, -1.12, -3.5], "O159": [-0.46, 1.03, 3.61], "O147": [3.58, -0.78, 0.96], "Si131": [1.84, 0.09, -3.63], "Si125": [-0.82, -1.66, -3.76], "O149": [0.12, 4.24, 0.59], "O163": [-1.4, 3.32, 2.54], "Si140": [-1.65, 2.11, 3.6], "O143": [-3.07, 1.34, 3.32], "O166": [3.87, -2.52, -1.01], "Si126": [4.62, -1.4, -0.1], "Si132": [-2.45, -4.03, 1.06], "Si116": [0.31, -2.28, 4.64], "O182": [-1.41, -4.96, 1.84], "O188": [-2.75, -4.33, -2.25], "O150": [0.7, 4.93, 3.01], "O146": [1.46, -1.45, 5.45], "Si124": [4.11, -4.14, -0.91], "O177": [2.97, -4.93, -1.75], "O165": [0.74, -3.86, 4.61], "O114": [3.97, -4.71, 0.58], "H115": [4.35, -4.26, 1.34]}, "end, those over 0.1 Å from the start": {"H212": [-1.11, 0.04, 1.64], "N209": [0.0, -1.18, -0.22], "H210": [0.52, -1.83, 0.33], "H211": [0.6, -0.61, -0.79], "O176": [1.44, 0.34, 1.96], "Si137": [-1.55, -1.6, -0.73], "Si118": [0.0, -0.03, 2.58], "O179": [0.62, 2.21, -1.02], "O198": [-2.85, -0.63, -0.46], "Si134": [2.2, 1.91, -1.23], "O204": [2.26, 0.59, -2.16], "O201": [-1.52, -1.52, -2.34], "Si121": [2.92, 0.64, 1.44], "O145": [2.9, 1.64, 0.18], "O193": [-1.81, -3.01, 0.04], "O194": [0.1, -1.55, 3.18], "O191": [0.77, -1.15, -3.59], "O159": [-0.38, 1.1, 3.7], "O147": [3.6, -0.74, 0.92], "Si131": [1.85, 0.08, -3.65], "Si125": [-0.78, -1.67, -3.76], "O149": [0.12, 4.24, 0.55], "O163": [-1.36, 3.3, 2.53], "Si140": [-1.63, 2.14, 3.63], "O143": [-2.98, 1.29, 3.31], "O166": [3.9, -2.5, -1.04], "Si132": [-2.5, -4.07, 1.02], "Si116": [0.31, -2.27, 4.61], "O182": [-1.45, -5.0, 1.83], "O188": [-2.77, -4.38, -2.26], "O150": [0.7, 4.94, 2.97], "O146": [1.47, -1.43, 5.38], "O177": [2.96, -4.9, -1.78], "O165": [0.72, -3.84, 4.53], "O114": [3.93, -4.68, 0.56], "H115": [4.33, -4.23, 1.3]}}, "other_routes_in_r²SCAN": ["Its top lies 0.00 eV over the given one's, and in it Si118–H212 also forms, Si118–N209 doesn't change as named and Si137–H212 doesn't change as named."], "run_times": ["r²SCAN relaxation in our DFT code (208 atoms): 37 s on 16 vCPUs (AMD EPYC).", "r²SCAN single point with a search for lower states in our DFT code, 5 runs (207 to 211 atoms): 89 to 357 s each on 16 vCPUs (AMD EPYC, Intel Xeon).", "sketches of the reaction's routes from a model of springs: 5 s on 2 vCPUs (AMD EPYC).", "searches for saddles and their ends with a learned potential, and not DFT (211 atoms): 47 s on one shared H100.", "r²SCAN single point in our DFT code, 8 runs (211 atoms): 25 to 87 s each on 16 vCPUs (AMD EPYC, Intel Xeon).", "r²SCAN relaxation of a reaction's end in our DFT code, 17 runs (207 to 211 atoms): 83 to 277 s each on 16 vCPUs (AMD EPYC, Intel Xeon, Intel Xeon 6975P-C, Intel Xeon Platinum 8488C).", "search of the reaction's routes with the learned potential PET-MAD (211 atoms): 751 s on 16 vCPUs (Intel Xeon).", "r²SCAN elastic band in our DFT code, 2 runs (211 atoms): 1,046 to 1,239 s each on 16 vCPUs (AMD EPYC).", "HSE06 relaxation in our DFT code (208 atoms): 221 s on 16 vCPUs (AMD EPYC).", "HSE06 single point with a search for lower states in our DFT code, 5 runs (207 to 211 atoms): 29 to 34 s each on one H100.", "HSE06 relaxation of a reaction's end in our DFT code, 2 runs (211 atoms): 391 to 400 s each on 16 vCPUs (Intel Xeon, Intel Xeon 6975P-C).", "HSE06 elastic band in our DFT code (211 atoms): 4,600 s on 32 vCPUs (Intel Xeon).", "HSE06 relaxation of a reaction's end in our DFT code (207 atoms): 15 s on one H100.", "HISS single point with a search for lower states in our DFT code, 4 runs (207 to 211 atoms): 44 to 45 s each on one H100.", "HISS single point with a search for lower states in our DFT code (208 atoms): 58 s on one H200.", "RPBE single point with a search for lower states in our DFT code, 5 runs (207 to 211 atoms): 51 to 215 s each on 16 vCPUs (AMD EPYC, Intel Xeon).", "r²SCAN+rVV10 single point with a search for lower states in our DFT code, 5 runs (207 to 211 atoms): 75 to 327 s each on 16 vCPUs (AMD EPYC, Intel Xeon, Intel Xeon 6975P-C).", "r²SCAN displacements of hydrogen in our DFT code, 3 runs (211 atoms): 116 to 271 s each on 16 vCPUs (AMD EPYC, Intel Xeon)."]}